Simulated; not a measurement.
{"formula": "Ag2V2O7", "space_group": "C2/m", "property": "band gap", "method": {"name": "HSE06, without phonons or spin–orbit coupling", "program": "dft", "known_error": "We have no test on such magnets, and in our tests on 44 magnetic insulators of 3d metals HSE06 missed the measured gap by 0.7 eV on average."}, "notes": ["HSE06's band edges were sought on its k-mesh, at points where the ground state's bands lie at or near their edges, and where its own levels pointed to a narrower gap. So a place that symmetry doesn't fix is usually taken from those bands, and is only rough.", "Coordinates of k are in the reciprocal axes of the conventional cell.", "The remaining notes are on the crystal's structure and ground state.", "r²SCAN can choose the wrong magnetic order, or give one to a crystal that really has none."], "caution": "The crystal's structure or ground state is in some doubt; see the notes after the results.", "values": {"band_gap_eV": 1.88, "gap_type": "indirect", "valence_top_at": "near k = (0.67, 0, −0.37)", "conduction_bottom_at": "near k = (0.21, 0, 0.06)", "least_direct_gap_eV": 1.99, "least_direct_gap_at": "near k = (0.4, 0, −0.01)", "sizes_of_the_largest_moments_within_atomic_spheres_μB": {"Ag": 0.5}}, "structure": {"cell": {"a": 7.785, "b": 8.852, "c": 4.986, "beta": 109.81}, "sites": [["Ag", "4g", 0, 0.3094, 0], ["V", "4i", 0.2008, 0, 0.4148], ["O", "2c", 0, 0, 0.5], ["O", "4i", 0.3827, 0, 0.7373], ["O", "8j", 0.2046, 0.1556, 0.2255]], "relaxed_in": "r²SCAN", "starting_structure": "a calculated one from the Alexandria database"}, "ground_state": {"method": "r²SCAN", "program": "dft", "energy_above_hull_meV_per_atom": 59, "band_gap_eV": 0.52, "magnetic_order": "antiferromagnetic"}, "notes_on_the_results": {"notes": ["The remaining notes are on the crystal's structure and ground state.", "Another structure of this formula, one built by analogy with a form of Cu₂V₂O₇, in space group C2/c, lies 6 meV per atom below the crystal."]}, "run_times": {"this_property": ["HSE06 single point with band energies (11 atoms, 45 k-points, bands at 8 k-points, spin-polarised): 50 s on 16 vCPUs (AMD EPYC)."]}}